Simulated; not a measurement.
{"formula": "NiSc2TiO6", "space_group": "R3", "property": "refractive index and optical absorption", "method": {"name": "r²SCAN+U by independent particles, moved to HSE06's gap, without excitons, local fields, phonons or spin–orbit coupling", "program": "dft", "known_error": "We have no test on magnets, and in our tests on 54 other crystals with direct gaps over 1.2 eV, it missed the refractive index measured below the gap by 3% on average."}, "notes": ["In a magnet one shift for all transitions is crude, and those within an ion's own shell, which colour many such crystals, are missing.", "The onsets share the error of HSE06's gap. In our tests on 44 magnetic insulators of 3d metals, HSE06 missed the measured gap, mostly an edge of absorption, by 0.7 eV on average, and was usually too wide.", "The remaining notes are on the crystal's structure and ground state.", "In our tests on oxides of divalent Mn or Ni, the gap in r²SCAN with a U was mostly too narrow, by up to 1.8 eV.", "r²SCAN+U can choose the wrong magnetic order, or give one to a crystal that really has none."], "values": {"refractive_index_at_long_wavelengths": 2.13, "electronic_permittivity": 4.54, "refractive_index_at_589_nm": 2.19, "refractive_index_at_589_nm_by_polarisation": {"across c": 2.21, "along c": 2.15}, "birefringence_at_long_wavelengths": 0.053, "birefringence_at_589_nm": 0.056, "abbe_number": 27, "onset_of_direct_absorption_at_1_per_μm_eV": 4.66, "onset_above_band_gap_eV": 0.05, "onset_of_direct_absorption_at_10_per_μm_eV": 4.78, "direct_absorption_at_589_nm_per_μm": 0, "efficiency_of_an_ideal_solar_cell_0.5_μm_thick_by_direct_absorption_percent": 0.0}, "structure": {"cell": {"a": 5.196, "c": 13.939}, "sites": [["Ni", "3a", 0, 0, 0], ["Sc", "3a", 0, 0, 0.2104], ["Sc", "3a", 0, 0, 0.7069], ["Ti", "3a", 0, 0, 0.4992], ["O", "9b", 0.0084, 0.371, 0.7697], ["O", "9b", 0.0099, 0.7124, 0.599]], "relaxed_in": "r²SCAN+U (U = 2.4 eV on Ni and 1.4 eV on Ti)", "starting_structure": "a calculated one from the Alexandria database"}, "ground_state": {"method": "r²SCAN+U", "program": "dft", "energy_above_hull_meV_per_atom": 24, "magnetic_order": "antiferromagnetic"}, "notes_on_the_results": {"notes": ["Every transition is moved up by 1.07 eV, which makes the least direct gap 4.66 eV, as in HSE06. The band gap in HSE06 is 4.61 eV, and without phonons nothing is absorbed between the two.", "The transition across r²SCAN+U's least direct gap is weak: its Kane energy 2|p|²/m is 0.05 eV, as a mean over polarisations (0.08 across c and 0.01 along c). The first transition at that point whose mean Kane energy is 1 eV or more lies 2.95 eV higher.", "Up to 12 eV, the mean ε₂, smoothed, has peaks of 3.7 at 5.7 eV, 6.0 at 7.7 eV and 6.0 at 9.8 eV."]}, "run_times": {"this_property": ["HSE06 single point with band energies (20 atoms, 32 k-points, bands at 4 k-points, spin-polarised): 61 s on 16 vCPUs (AMD EPYC).", "r²SCAN+U single point with independent-particle optics, 2 runs (20 atoms, 196 k-points, spin-polarised): 38 s (1 k-point for the optics, 72 empty bands) and 24 min (92 empty bands) on 16 vCPUs (AMD EPYC).", "Together these used 6.8 vCPU-hours."]}}